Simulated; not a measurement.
{"material": "amorphous Ge₂₆Se₅₀Te₂₄", "nominal_atomic_percent": {"Ge": 26.0, "Se": 50.0, "Te": 24.0}, "how_its_cells_were_made": "A learned potential (a NEP) cooled 6 melts of about 100 atoms (starting temperature 1200 K) at 0.7 K/ps, under 0.3 GPa, and another, PET-MAD, annealed them. VASP, in r²SCAN+rVV10 without spin, then relaxed each glass's atoms and volume at 0 K. The melts were cooled under a load, which was chosen to bring six trial glasses near their measured densities. So fast a quench leaves more disorder than a real glass has, and the composition may really crystallise or unmix.", "cell": "Number 4 of 6. One cell's values scatter about the glass's.", "atoms_in_the_cell": {"Ge": 26, "Se": 50, "Te": 24}, "structure": {"method": "A learned potential's quench, last relaxed in r²SCAN+rVV10 by our DFT code.", "cubic_cell_side_angstrom": 14.773, "positions_angstrom": {"Ge": [[1.38, 14.04, 2.95], [14.49, 3.76, 8.49], [12.85, 6.77, 7.26], [2.97, 13.59, 9.86], [14.04, 1.8, 1.42], [11.57, 0.86, 7.63], [14.65, 10.09, 11.91], [11.98, 8.03, 10.23], [5.54, 4.32, 6.65], [7.1, 8.56, 2.95], [6.48, 2.52, 4.35], [0.16, 13.63, 11.07], [7.89, 10.04, 14.44], [13.18, 4.82, 1.34], [9.35, 3.61, 12.68], [9.01, 2.35, 0.74], [3.01, 13.02, 5.33], [9.36, 7.34, 12.66], [4.09, 6.25, 8.65], [13.57, 7.89, 4.04], [8.21, 9.71, 5.52], [0.48, 10.93, 4.37], [9.27, 1.21, 9.57], [0.57, 2.77, 11.36], [2.83, 8.11, 10.77], [6.15, 14.35, 11.21]], "Se": [[9.12, 11.98, 13.85], [9.36, 8.61, 3.77], [1.72, 2.69, 9.25], [3.69, 5.8, 6.35], [1.47, 9.94, 10.16], [6.66, 6.54, 1.76], [11.96, 6.48, 5.09], [13.2, 9.96, 5.08], [10.41, 1.73, 13.64], [9.35, 1.67, 7.22], [10.02, 9.05, 11.07], [2.29, 5.92, 10.13], [14.23, 12.67, 3.13], [8.46, 3.27, 10.48], [12.97, 8.28, 1.76], [1.58, 11.46, 6.39], [6.8, 1.01, 12.94], [3.26, 12.54, 2.94], [9.47, 8.3, 0.1], [0.24, 5.77, 7.28], [14.39, 6.76, 0.7], [14.12, 3.5, 3.09], [5.13, 2.03, 6.27], [3.14, 7.59, 13.04], [13.51, 7.96, 12.06], [0.83, 13.93, 8.82], [4.45, 0.67, 9.89], [5.99, 8.97, 5.02], [10.92, 5.44, 1.75], [13.21, 11.94, 11.25], [8.24, 12.11, 5.45], [1.34, 0.68, 1.04], [4.68, 8.45, 9.29], [8.83, 9.31, 7.79], [13.52, 4.2, 10.6], [8.22, 0.85, 4.05], [7.34, 4.62, 5.15], [11.58, 0.89, 10.02], [12.82, 8.98, 8.2], [2.21, 13.05, 12.04], [10.88, 5.5, 12.6], [7.73, 4.03, 14.37], [4.12, 11.8, 8.73], [1.05, 7.25, 4.3], [13.54, 3.26, 14.35], [5.9, 4.74, 8.96], [14.12, 0.82, 12.16], [6.6, 10.47, 1.62], [1.91, 0.35, 4.99], [5.36, 12.35, 12.27]], "Te": [[11.93, 13.09, 7.07], [8.65, 6.82, 8.17], [12.0, 0.25, 1.75], [4.35, 3.77, 12.34], [3.43, 4.4, 3.23], [13.17, 2.62, 6.58], [7.67, 0.26, 1.6], [6.55, 9.48, 12.24], [0.63, 10.29, 14.41], [4.4, 1.23, 13.72], [2.01, 9.29, 3.04], [12.67, 13.4, 14.32], [8.23, 13.63, 9.9], [4.15, 6.5, 1.6], [1.86, 3.87, 13.38], [11.17, 5.7, 9.01], [10.06, 3.36, 2.94], [4.95, 13.1, 14.69], [3.32, 9.96, 13.98], [6.88, 6.73, 12.37], [5.14, 13.1, 6.83], [11.32, 11.17, 0.18], [5.11, 2.47, 2.14], [10.61, 12.69, 4.73]]}}, "density": {"method": "The volume that VASP's r²SCAN+rVV10 gave after the learned potential's quench.", "known_error": "It was about 4% under the measured density in 32 chalcogenide glasses and films.", "g_per_cm3": 4.58}, "thermal_conductivity": {"method": "Calculated by the harmonic theory of Allen and Feldman, in r²SCAN+rVV10 without spin, by our plane-wave PAW DFT code. That relaxed the cell's atoms again at its volume, to 0.003 eV/Å, and found its force constants by perturbation theory, at 300 eV and Γ. They were interpolated to 4×4×4 wavevectors, with the long-ranged forces of the Born charges. A mode's diffusivity sums its couplings to the others by the heat flux, and we gave that sum's delta function a Gaussian's standard deviation of 0.36 meV, which is four spacings of the lower half of the modes. The modes have Bose–Einstein statistics, and the structure is frozen at every temperature. Anharmonicity, the long free paths of sound waves, any electrons' heat and a film's interfaces are left out.", "known_error": "It usually reads low, and it failed its check on changes. For about 35 chalcogenide glasses and films at room temperature, it gave a median of about 0.75 of the measured value, and 0.6 to 1.15 for eight in ten. Most bulk selenides read about 0.7, as did Ge₂Sb₂Te₅, the best-measured film, while one laboratory's films and two Te-rich glasses mostly read high. It followed the changes among bulk Ge–Ga–Se glasses, but among like tellurides it did worse than assuming none. Other temperatures are unchecked, and many such glasses soften or crystallise below 600 K.", "at_300_k_w_per_m_k": 0.128, "along_x_y_and_z_at_300_k_w_per_m_k": [0.116, 0.143, 0.126], "by_temperature_w_per_m_k": {"100 K": 0.117, "150 K": 0.123, "200 K": 0.126, "250 K": 0.128, "300 K": 0.128, "400 K": 0.129, "500 K": 0.13, "600 K": 0.13}}, "dielectric_response": {"method": "Perturbation theory in r²SCAN+rVV10 by our DFT code, on one shifted k-point, with the ions' part from the harmonic modes at Γ. One soft mode can dominate that part in a cell.", "known_error": "These weren't checked against measurements, and defect levels in a quenched cell's gap can inflate them. In 99 chalcogenide cells the electronic constant was a median 6% above that of a method in VASP, and the static one 9%. In this cell, the program warned that the k-points may be too few for this response.", "electronic_dielectric_constant": 8.12, "static_dielectric_constant": 11.2, "mean_born_charges_e": {"Ge": 2.38, "Se": -1.24, "Te": 0.0}}, "run_times": ["r²SCAN+rVV10 relaxation, perturbation theory with a field and Allen–Feldman sums in our DFT code (100 atoms): 1,338 s on 16 vCPUs (AMD EPYC)."]}